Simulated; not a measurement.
{"formula": "Sr3Pb3Cu3O8Cl", "space_group": "Pm", "property": "magnetic ground state among collinear orders", "method": {"name": "r²SCAN+rVV10", "program": "dft", "known_error": "On oxides and halides that come out as metals without a U in our tests, it told rightly whether a magnet has a net moment or is an antiferromagnet in 25 of 44, and gave moments to 32 of 38 that have no magnetic order. Its competing phases and elements may have used any of our builds. Put on one zero, their energies agreed within 0.13 meV per atom in nine of ten, but about one magnetic run in fifty ended in another state."}, "notes": ["The moments are spins alone, and a site's is that within a sphere whose radius is about 0.4 of its atom's shortest bond.", "A label such as Cu2 counts that element's sites, in the structure's order.", "The values with spin–orbit coupling rest on a further run, with no atom moved and the spins started along c. All the others leave it out.", "r²SCAN binds monovalent Cu in oxides too weakly against divalent Cu and the metal, by about 0.1 eV for each Cu atom in our test against measurement. So it makes Cu₂O unstable against CuO and Cu, though the real one is stable.", "Without a U, r²SCAN+rVV10 can turn an insulating oxide or halide with moments into a metal.", "r²SCAN+rVV10 can give a metal moments that are too large, or that the real one lacks, and can choose the wrong order."], "caution": "Some of these results are doubtful; see the notes after them.", "structure": {"cell": {"a": 3.842, "b": 3.815, "c": 19.576, "beta": 90.95}, "sites": [["Sr", "1a", 0, 0, 0], ["Sr", "1a", 0.0329, 0, 0.378], ["Sr", "1a", 0.0487, 0, 0.5541], ["Pb", "1a", 0.0159, 0, 0.178], ["Pb", "1b", 0.5179, 0.5, 0.867], ["Pb", "1b", 0.5329, 0.5, 0.6902], ["Cu", "1a", 0.0263, 0, 0.7801], ["Cu", "1b", 0.5085, 0.5, 0.0932], ["Cu", "1b", 0.5405, 0.5, 0.4656], ["O", "1a", 0.1299, 0, 0.6887], ["O", "1a", 0.5099, 0, 0.1065], ["O", "1a", 0.5395, 0, 0.4564], ["O", "1a", 0.9228, 0, 0.8722], ["O", "1b", 0.0096, 0.5, 0.1056], ["O", "1b", 0.0398, 0.5, 0.4573], ["O", "1b", 0.496, 0.5, 0.9786], ["O", "1b", 0.5522, 0.5, 0.5818], ["Cl", "1b", 0.526, 0.5, 0.2962]], "relaxed_in": "r²SCAN+rVV10", "starting_structure": "a calculated one from the Materials Project"}, "values": {"magnetic_order": "antiferromagnetic", "kind_of_order_is_decided_in_this_method": true, "net_moment_μB_per_formula_unit": 0.0, "site_moments_μB": {"Cu2": [0.43, -0.43], "Cu3": [0.39, -0.39]}, "with_spin_orbit": {"sizes_of_spin_moments_μB": {"Cu": {"from": 0.0, "to": 0.42}}}, "without_it_on_the_same_k_points": {"sizes_of_spin_moments_μB": {"Cu": {"from": 0.0, "to": 0.42}}}, "list_of_orders": [{"order": "the ground state's order (spins opposed in all of the Cu2–Cu2 pairs at 3.81 Å, all of the Cu3–Cu3 pairs at 3.81 Å, all of the Cu2–Cu2 pairs at 3.84 Å and none of the Cu2–Cu3 pairs at 7.33 Å)", "energy_meV_per_magnetic_atom": -36}, {"order": "spins opposed in all of the Cu2–Cu2 pairs at 3.81 Å, all of the Cu3–Cu3 pairs at 3.81 Å, all of the Cu2–Cu2 pairs at 3.84 Å and all of the Cu2–Cu3 pairs at 7.33 Å", "energy_meV_per_magnetic_atom": -30}, {"order": "spins opposed in none of the Cu2–Cu2 pairs at 3.81 Å, all of the Cu3–Cu3 pairs at 3.81 Å, all of the Cu2–Cu2 pairs at 3.84 Å and half of the Cu2–Cu3 pairs at 7.33 Å", "energy_meV_per_magnetic_atom": -11.7}, {"order": "parallel spins (0.2 μB on only half of the Cu)", "energy_meV_per_magnetic_atom": 0}]}, "ground_state": {"method": "r²SCAN+rVV10", "program": "dft", "energy_above_hull_meV_per_atom": 24}, "notes_on_the_results": {"notes": ["By their coarse meshes of k-points, the list's energies can be several meV off.", "Spins are opposed in all of the Cu2–Cu2 pairs at 3.81 Å and in all of the Cu3–Cu3 pairs at 3.81 Å. The spins form alternating (110) layers, 2.7 Å apart. The pairs that O bridges at over 140° are Cu–O–Cu at 3.81 Å (165 to 169°) and 3.84 Å (166 to 170°), all opposed.", "This is the lowest state found from 12 collinear starts. The list's distances and energies, per magnetic atom, are from rougher runs with fewer k-points, on the structure relaxed from parallel spins. With the two compared states relaxed and with the full k-points, this state lies 38 meV per magnetic atom below parallel spins. The list leaves out further states, from −0.9 up. The atoms that count as magnetic here are 2/3 of the Cu."]}}